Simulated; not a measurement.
{"formula": "La2Zn2O5", "space_group": "Pnma", "property": "band gap", "method": {"name": "HSE06, without phonons or spin–orbit coupling, but for the values that name the coupling", "program": "dft", "known_error": "In our tests on 31 oxides and halides of Zn, Cd, Ga, In, Ge, Sn or Sb, HSE06's gap was nearly always narrower than the measured one, by 0.55 eV on average."}, "structure": {"cell": {"a": 5.544, "b": 15.869, "c": 5.682}, "sites": [["La", "8d", 0.0288, 0.1133, 0.4882], ["Zn", "4a", 0, 0, 0], ["Zn", "4c", 0.044, 0.25, 0.9486], ["O", "4c", 0.3992, 0.25, 0.8777], ["O", "8d", 0.0353, 0.6415, 0.919], ["O", "8d", 0.2856, 0.0174, 0.7878]], "relaxed_in": "r²SCAN", "starting_structure": "a calculated one from the Materials Project"}, "values": {"band_gap_eV": 3.4, "gap_type": "direct", "valence_top_at": "Γ", "conduction_bottom_at": "Γ", "least_direct_gap_eV": 3.4, "band_gap_with_spin_orbit_eV": 3.4}, "ground_state": {"method": "r²SCAN", "program": "dft", "energy_above_hull_meV_per_atom": 52, "band_gap_eV": 2.27, "magnetic_order": "none"}, "notes_on_the_results": {"notes": ["Spin–orbit coupling doesn't change the gap in r²SCAN on this structure, and so is taken not to change HSE06's."]}, "run_times": {"this_property": ["HSE06 single point with band energies (36 atoms, 18 k-points, bands at 1 k-point): 27 s on 16 vCPUs (AMD EPYC).", "r²SCAN+SOC single point with band energies (36 atoms, 18 k-points, with a search for the band edges over many further k-points): 57 s on 16 vCPUs (AMD EPYC).", "Together these used 22 vCPU-minutes.", "Of these, the runs added for a study of the band edges with spin–orbit coupling (methods run: r²SCAN+SOC) used 15 vCPU-minutes.", "A calculation may also rest on runs that weren't added for it."]}}